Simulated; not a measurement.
{"material": "amorphous Ta₄₅Te₅₅ oxide", "nominal_atomic_percent": {"O": 68.99, "Ta": 13.95, "Te": 17.05}, "how_its_cells_were_made": "The learned potential PET-MAD-S 1.6 cooled 6 melts of about 100 atoms (starting temperature 3700 to 4400 K) at 82 to 97 K/ps, with its pressure corrected to DFT's, to 45% of their starting temperature, and then to 300 K in a few ps. VASP, in r²SCAN+rVV10 without spin, then relaxed each glass's atoms and volume at 0 K. Springs kept the hot anions from pairing. So fast a quench leaves more disorder than a real glass has, and the composition may really crystallise or unmix.", "cells": 6, "density": {"method": "The volume that VASP's r²SCAN+rVV10 gave after the learned potential's quench.", "known_error": "It was 4% from the measured density (root mean square) in 45 oxide glasses and dense films.", "g_per_cm3": 6.25}, "thermal_conductivity": {"method": "Calculated by the harmonic theory of Allen and Feldman, in r²SCAN+rVV10 without spin, by our plane-wave PAW DFT code. That relaxed each cell's atoms again at its volume, to 0.003 eV/Å, and found its force constants by perturbation theory, at 500 eV and Γ. They were interpolated to 4×4×4 wavevectors, with the long-ranged forces of the Born charges. A mode's diffusivity sums its couplings to the others by the heat flux, and we gave that sum's delta function a Gaussian's standard deviation of 1 meV, which is four spacings of the lower half of the modes. The modes have Bose–Einstein statistics, and the structure is frozen at every temperature. Anharmonicity, the long free paths of sound waves, any electrons' heat and a film's interfaces are left out.", "known_error": "It usually reads low, and it failed its check on films. For about 55 bulk oxide glasses at room temperature, it gave a median 0.8 of the measured value, and 0.65 to 1.1 for eight in ten. About a quarter of those were measured as diffusivities, which we multiplied by our own heat capacities. For 19 oxide and nitride films the median was 0.8 too, but that range was 0.5 to 1.6, and it predicted the changes between one laboratory's films no better than assuming none. In–Zn and In–Ga–Zn oxides read 0.45 to 0.75, and no oxide of Hf or Zr could be checked. Other temperatures are nearly unchecked, and the cold values can be much lower still, as Si₃N₄'s was at 100 K.", "numerical_tests": "In tests on three to fourteen oxide cells each, other k-points, a higher cutoff or HSE06 moved the value at 300 K by under 2%. Twice the atoms moved Al₂O₃'s by 2%, and SiO₂'s by −1 ± 8%. VASP's force constants, with our own sum, agreed within 3% in two cells.", "cautions": ["Some of these results are doubtful; see the notes after them."], "at_300_k_w_per_m_k": 0.546, "its_standard_error_over_the_cells": 0.02, "by_cell_at_300_k_w_per_m_k": {"1": 0.549, "2": 0.573, "3": 0.459, "4": 0.571, "5": 0.534, "6": 0.591}, "thermal_diffusivity_at_300_k_mm2_per_s": 0.267, "by_temperature_w_per_m_k": {"100 K": 0.3, "150 K": 0.395, "200 K": 0.462, "250 K": 0.51, "300 K": 0.546, "400 K": 0.592, "500 K": 0.619, "600 K": 0.635}, "notes_on_the_results": {"cautions": ["In cells 2 and 3, some interpolated modes away from Γ are imaginary, and are left out."]}}, "minimum_thermal_conductivity": {"method": "Cahill and Pohl's formula, for comparison, with the speeds of sound from Voigt's averages of VASP's r²SCAN+rVV10 elastic constants. For those a learned potential proposed how the ions follow a strain.", "known_error": "For about 75 oxides and nitrides, the value at 300 K was a median 1.0 times the measured one, and 0.7 to 1.6 for eight in ten. Such cells' Young's moduli average about a fifth under the measured ones, so the speeds are probably a tenth low.", "longitudinal_and_transverse_speeds_km_per_s": [3.43, 1.95], "at_300_k_w_per_m_k": 0.63, "at_high_temperature_w_per_m_k": 0.66}, "thermodynamics": {"method": "Our harmonic sums over the same r²SCAN+rVV10 modes of our DFT code, at constant volume.", "known_error": "They weren't checked against measurements. They leave out anharmonicity, expansion, the glass transition and the configurational entropy.", "heat_capacity_j_per_g_k": {"100 K": 0.152, "150 K": 0.215, "200 K": 0.263, "250 K": 0.299, "300 K": 0.326, "400 K": 0.362, "500 K": 0.382, "600 K": 0.395}, "vibrational_entropy_at_300_k_j_per_k_and_mole_of_atoms": 22.2, "zero_point_energy_mev_per_atom": 66.8}, "vibrations": {"method": "Our sums over the same harmonic r²SCAN+rVV10 modes and Allen–Feldman diffusivities of our DFT code, with the cells pooled. A participation ratio is 1 where all atoms share a mode's energy equally.", "known_error": "They weren't checked against measurements. In four cells of various glasses, VASP's wavenumbers agreed within about 5 cm⁻¹ (root mean square). So small a cell describes the lowest band poorly, and overstates a localised mode's participation ratio.", "columns": ["per cent of the modes", "their mean diffusivity in mm²/s", "per cent of the conductivity at 300 K", "their mean participation ratio at Γ", "per cent of the infrared intensity at Γ, by the Born charges of every cell"], "by_wavenumber_per_cm": {"0 to 50": [4.2, 0.541, 11.0, 0.25, 0.3], "50 to 100": [9.4, 0.358, 16.4, 0.27, 1.2], "100 to 150": [9.4, 0.289, 13.0, 0.34, 2.5], "150 to 200": [9.7, 0.254, 11.5, 0.38, 4.7], "200 to 250": [8.4, 0.24, 9.0, 0.38, 5.7], "250 to 300": [7.7, 0.255, 8.4, 0.36, 9.3], "300 to 350": [6.9, 0.268, 7.5, 0.34, 8.1], "350 to 400": [6.5, 0.24, 5.9, 0.3, 5.9], "400 to 450": [6.1, 0.173, 3.7, 0.23, 4.9], "450 to 500": [4.9, 0.146, 2.4, 0.17, 5.9], "500 to 550": [3.4, 0.128, 1.3, 0.14, 5.6], "550 to 600": [3.0, 0.176, 1.4, 0.12, 8.5], "600 to 650": [4.4, 0.208, 2.2, 0.18, 13.6], "650 to 700": [4.4, 0.253, 2.5, 0.21, 11.1], "700 to 750": [2.5, 0.209, 1.0, 0.18, 5.3], "750 to 800": [2.9, 0.265, 1.3, 0.17, 3.3], "800 to 850": [2.1, 0.258, 0.8, 0.14, 2.0], "850 to 900": [1.8, 0.141, 0.3, 0.14, 1.1], "900 to 950": [1.7, 0.067, 0.1, 0.09, 1.0], "950 to 1000": [0.4, 0.021, 0.0, 0.06, 0.2]}}, "dielectric_response": {"method": "Perturbation theory in r²SCAN+rVV10 by our DFT code, on a shifted 2×2×2 mesh, with the ions' part from the harmonic modes at Γ. One soft mode can dominate that part in a cell, so these are medians over every cell.", "known_error": "These weren't themselves checked against measurements. In 356 oxide cells both constants were a median 2% above those of a method in VASP, whose static constant erred by about 25% against measured oxides. That one was 1.6 to 1.8 times too high for five of nine films with much La or Zr, and only 0.4 to 0.6 of the four highest measured constants, those of Nb₂O₅, SrTa₂O₆, LaLuO₃ and a bismuth borate.", "electronic_dielectric_constant": 4.35, "static_dielectric_constant": 21.9, "mean_born_charges_e": {"O": -2.35, "Ta": 6.43, "Te": 4.32}}, "run_times": ["r²SCAN+rVV10 relaxation, perturbation theory with a field and Allen–Feldman sums in our DFT code, 6 runs (100 atoms): 633 to 734 s each on 16 vCPUs (AMD EPYC)."]}